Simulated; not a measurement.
{"formula": "AmB4O7", "space_group": "Pmn2_1", "property": "relaxed structure and formation energy", "method": {"name": "r²SCAN", "program": "dft", "known_error": "On compounds of Pa to Cm in our tests, with or without rVV10, it missed over 50 measured formation enthalpies by 0.07 to 0.08 eV per atom and 147 volumes by 2.2% on average."}, "notes": ["DFT took every step of the relaxation. No distortion of lower symmetry was looked for, except any that an order of spins or orbitals brings, so the crystal may be unstable against one.", "The values with spin–orbit coupling rest on a further run, with no atom moved and the spins started along c. All the others leave it out. With Pa to Cm we haven't tested the coupling's effect on the formation energy against measurement, and it can differ much between functionals and between programs.", "The hull is built from a list of measured and predicted phases of these elements, in the same method. Most of those were relaxed by a learned potential and then loosely by DFT, which in a few left the potential's cell as it was.", "In our tests the cohesive energies of Th to Cm missed by up to 1 eV per atom.", "The density takes Am's mass number as 243.", "A label such as B1 counts that element's sites, in the structure's order.", "Our list of phases has no other structure of this formula, so none was compared.", "Nearly all the compounds of Am from which the hull is built are copies of like elements' compounds, so a missing competing phase is likelier than usual.", "A partly filled 5f shell has several states in r²SCAN, and a calculation can end in one that is up to 0.1 eV per atom above the lowest, with another gap and another ranking of the magnetic orders. In our tests against measurement, r²SCAN bound trivalent americium too weakly, by about 0.8 eV for each Am atom, and tetravalent by 0.4. So it can make americium divalent where it really isn't.", "The moments on americium are the spins alone, without the orbital moment. In trivalent americium, the usual kind, the orbital moment cancels the spin, so americium may really have no moment.", "Americium has no stable isotope, so this crystal is radioactive.", "With spin–orbit coupling a gap in r²SCAN is usually too narrow, so it needn't be nearer the real one than the gap without.", "r²SCAN can choose the wrong magnetic order, or give one to a crystal that really has none."], "caution": "Some of these results are doubtful; see the notes after them.", "structure": {"cell": {"a": 10.775, "b": 4.449, "c": 4.248}, "sites": [["Am", "2a", 0, 0.2102, 0], ["B", "4b", 0.1218, 0.6741, 0.4736], ["B", "4b", 0.2487, 0.8224, 0.9988], ["O", "2a", 0, 0.769, 0.5799], ["O", "4b", 0.136, 0.728, 0.139], ["O", "4b", 0.1429, 0.359, 0.5447], ["O", "4b", 0.2212, 0.8697, 0.6428]], "relaxed_in": "r²SCAN", "before_relaxation": {"source": "a guess, made by putting other elements into another crystal's structure, with its cell estimated from like compounds, by learned potentials and a fit to DFT's volumes", "space_group": "Pmn2_1", "cell": {"a": 10.813, "b": 4.465, "c": 4.273}, "sites": [["Am", "2a", 0, 0.2183, 0], ["B", "4b", 0.1215, 0.6751, 0.4753], ["B", "4b", 0.2485, 0.8224, 0.9986], ["O", "2a", 0, 0.7723, 0.584], ["O", "4b", 0.1347, 0.7274, 0.1385], ["O", "4b", 0.1418, 0.3573, 0.5473], ["O", "4b", 0.2224, 0.868, 0.6424]]}}, "values": {"formation_energy_eV_per_atom": -2.714, "energy_above_hull_meV_per_atom": 0, "cohesive_energy_eV_per_atom": 6.63, "band_gap_eV": 2.24, "gap_is_direct": true, "least_direct_gap_eV": 2.24, "density_g_per_cm3": 6.5, "volume_Å3_per_atom": 8.48, "magnetic_order": "ferromagnetic", "kind_of_order_is_decided_in_this_method": false, "net_moment_μB_per_formula_unit": 7.0, "formation_energy_with_spin_orbit_eV_per_atom": -2.692, "band_gap_with_spin_orbit_eV": 1.55, "dimensions_of_bonding": 3, "is_polar": true, "nearest_neighbours_Å": {"B–O": 1.42, "Am–O": 2.56}, "neighbours": {"Am": "15 O at 2.56 to 3.21 Å [1 more O at 3.50 Å]", "B1 and B2": "4 O at 1.42 to 1.56 Å", "O1": "2 B at 1.45 Å (130° apart) and 3 Am (1 at 2.65, 1 at 3.06 and 1 at 3.15 Å)", "O2 and O3": "2 B at 1.42 to 1.45 Å (123 to 130° apart) and 2 Am at 2.56 to 2.86 Å", "O4": "3 B (1 at 1.53 and 2 at 1.56 Å) and 1 Am at 3.08 Å"}, "shortest_distances_of_other_pairs_Å": {"Am–B": 3.17}, "lowest_mixture_of_other_formulas": [{"formula": "AmB3O6", "space_group": "Pnma", "share_of_atoms": 0.833, "formation_energy_eV_per_atom": -2.826, "structure_is_by_analogy": true}, {"formula": "B2O3", "space_group": "P3_121", "share_of_atoms": 0.13, "formation_energy_eV_per_atom": -2.544, "structure_is_from": "the Materials Project"}, {"formula": "B6O", "space_group": "R-3m", "share_of_atoms": 0.036, "formation_energy_eV_per_atom": -0.753, "structure_is_from": "the Materials Project"}], "energy_above_that_mixture_meV_per_atom": -1}, "notes_on_the_results": {"notes": ["The lowest orders that were compared lie within 1 meV per magnetic atom of each other, so in this method the crystal would order only below about 10 K, if at all, unless other pairs of spins couple more strongly.", "Through its 15 O, Am shares faces with 4 Am and 2 B, edges with 12 B, and corners with 6 Am and 4 B. Through its 4 O, B1 shares edges with 4 Am, and corners with 1 Am and 5 B (B–O–B 117 to 130°). Through its 4 O, B2 shares a face with 1 Am, edges with 2 Am, and corners with 1 Am and 6 B (B–O–B 117 to 130°).", "The formation energy is relative to distorted double hcp Am (antiferromagnetic in r²SCAN, unlike the real metal), α-rhombohedral B and O₂ molecules.", "The relaxed crystal is itself among the listed phases, one built by analogy with a form of EuB₄O₇.", "The magnetic order is undecided, since the lowest states are too close to rank with confidence.", "The gap depends on the order: in r²SCAN and on the same k-points, another state, with opposed spins and no net moment, has a gap that is 0.35 eV wider.", "The band gap is direct, at Γ. Both edges of the gap belong to the majority spin. r²SCAN puts the filled 5f levels of americium too high and the empty ones too low, so the real gap may be much wider than r²SCAN's, as it was by 1.5 to 2 eV in our tests of three dioxides."]}, "run_times": {"relaxation_and_ground_state": ["r²SCAN single point, 4 runs (24 atoms, spin-polarised): from 68 s (60 k-points, light settings) to 98 s (72 k-points, light settings) on 4 vCPUs (Intel Xeon), summing to 5.5 min.", "r²SCAN single point, 10 runs (spin-polarised): from 28 s (48 atoms, 32 k-points, light settings) to 2.5 min (48 atoms, 108 k-points) on 16 vCPUs (Intel Xeon), summing to 9.9 min.", "r²SCAN relaxation (24 atoms, 60 k-points, spin-polarised, 7 steps): 1.7 min on 16 vCPUs (Intel Xeon).", "r²SCAN single point with band energies, 2 runs (24 atoms, 216 k-points, spin-polarised): 95 s (bands at 4 k-points) and 2.0 min (bands at 87 k-points) on 16 vCPUs (Intel Xeon).", "r²SCAN single point with band energies (24 atoms, 32 k-points, bands at 14 k-points, spin-polarised): 1.7 min on 4 vCPUs (Intel Xeon).", "r²SCAN+SOC single point with band energies, 2 runs (24 atoms, 32 k-points): 94 s (bands at 14 k-points) and 7.2 min (with a search for the band edges over many further k-points) on 16 vCPUs (Intel Xeon).", "Together these used 6.9 vCPU-hours."]}}